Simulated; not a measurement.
{"formula": "BaTi4N6", "space_group": "Cmcm", "property": "electric field gradients and quadrupole couplings", "method": {"name": "r²SCAN", "program": "dft", "known_error": "In our tests on 74 crystals, 83 quadrupole couplings of various elements lay typically 10% from the measured ones, and within 25% four times in five, though small ones can be far off."}, "notes": ["The gradients are for atoms at rest. Vzz is the tensor's principal value of largest size. A coupling is the size of eQVzz/h, for the isotope's tabulated quadrupole moment Q (Stone, IAEA, INDC(NDS)-0833, 2021). A site's number counts its element's sites in the structure's order."], "caution": "Some of these results are doubtful; see the notes after them.", "values": {"sites": {"Ba": {"Vzz_1e21_V_per_m2": -19.3, "asymmetry": 0.97, "isotope": "137Ba", "quadrupole_coupling_size_MHz": 110, "highest_NQR_line_MHz": 63.3}, "Ti1": {"Vzz_1e21_V_per_m2": 2.87, "asymmetry": 0.31, "isotope": "49Ti", "quadrupole_coupling_size_MHz": 17.1, "highest_NQR_line_MHz": 3.64}, "Ti2": {"Vzz_1e21_V_per_m2": -2.95, "asymmetry": 0.28, "isotope": "49Ti", "quadrupole_coupling_size_MHz": 17.6, "highest_NQR_line_MHz": 3.74}, "N1": {"Vzz_1e21_V_per_m2": -0.67, "asymmetry": 0.36, "Vzz_axis": "at 63° to its shortest bond (to Ti)", "isotope": "14N", "quadrupole_coupling_size_MHz": 0.329, "highest_NQR_line_MHz": 0.277}, "N2": {"Vzz_1e21_V_per_m2": -1.6, "asymmetry": 0.69, "Vzz_axis": "along c (towards a neighbouring Ti)", "isotope": "14N", "quadrupole_coupling_size_MHz": 0.79, "highest_NQR_line_MHz": 0.728}, "N3": {"Vzz_1e21_V_per_m2": 0.36, "asymmetry": 0.37, "Vzz_axis": "along a", "isotope": "14N", "quadrupole_coupling_size_MHz": 0.18, "highest_NQR_line_MHz": 0.152}, "N4": {"Vzz_1e21_V_per_m2": -2.01, "asymmetry": 0.65, "Vzz_axis": "towards a neighbouring Ti", "isotope": "14N", "quadrupole_coupling_size_MHz": 0.992, "highest_NQR_line_MHz": 0.904}}}, "structure": {"cell": {"a": 3.055, "b": 10.178, "c": 16.237}, "sites": [["Ba", "4c", 0, 0.1519, 0.25], ["Ti", "8f", 0, 0.1022, 0.6331], ["Ti", "8f", 0, 0.3701, 0.5458], ["N", "4a", 0, 0, 0], ["N", "4c", 0, 0.8631, 0.25], ["N", "8f", 0, 0.2618, 0.0804], ["N", "8f", 0, 0.4768, 0.64]], "relaxed_in": "r²SCAN", "starting_structure": "a guess, made by putting other elements into a known structure and scaling its cell"}, "ground_state": {"method": "r²SCAN", "program": "dft", "energy_above_hull_meV_per_atom": 137, "magnetic_order": "none"}, "notes_on_the_results": {"notes": ["By Löwdin's projections, N1's p orbital along the axis of Vzz holds 1.44 electrons, and the two across it 1.43 each on average; N2's p orbital along the axis of Vzz holds 1.39 electrons, and the two across it 1.34 each on average; N4's p orbital along the axis of Vzz holds 1.40 electrons, and the two across it 1.36 each on average. These counts move charge from anions to cations, so they compare only between sites with like neighbours, and to about 0.03 electron. In our tests an imbalance of under 0.2 electron followed the gradient poorly.", "Where the asymmetry is near 1, Vzz's sign and axis say little.", "The remaining notes are on the crystal's structure and ground state.", "At its size, the gap in r²SCAN is typically 20 to 40% too narrow, by our tests, and can be under half the real one."]}, "run_times": {"this_property": ["r²SCAN single point with electric field gradients (22 atoms, 160 k-points): 27 s on 4 vCPUs (AMD EPYC).", "r²SCAN single point (22 atoms, 160 k-points): 40 s on 4 vCPUs (AMD EPYC).", "Together these used 4.5 vCPU-minutes."]}}